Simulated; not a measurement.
{"formula": "Rb2U2HfSe6", "space_group": "C2/m", "property": "magnetic ground state among collinear orders", "method": {"name": "r²SCAN+rVV10", "program": "dft", "known_error": "On compounds of Ce, Yb and the actinides in our tests, it told rightly whether a magnet has a net moment or is an antiferromagnet in 29 of 41, and gave moments to 30 of 43 that have no magnetic order. Its competing phases and elements may have used any of our builds. Put on one zero, their energies agreed within 0.13 meV per atom in nine of ten, but about one magnetic run in fifty ended in another state."}, "notes": ["The moments are spins alone, and a site's is that within a sphere whose radius is about 0.4 of its atom's shortest bond.", "The values with spin–orbit coupling rest on a further run, with no atom moved and the spins started along c. All the others leave it out. A small change in an actinide's spin doesn't show that the coupling matters little.", "A partly filled 5f shell has several states in r²SCAN, and a calculation can end in one that is up to 0.1 eV per atom above the lowest, with another gap and another ranking of the magnetic orders.", "The moments on uranium are the spins alone, without the orbital moment, which opposes the spin and is usually as large or larger. The real moments on uranium, and their order, may be quite different, or they may vanish.", "The fillings of the 5f orbitals in these states weren't compared, so some of the difference between them may not be a coupling of the spins.", "r²SCAN puts the filled 5f levels of uranium too high and the empty ones too low, so the real gap may be much wider than r²SCAN's.", "The ground state's band edges weren't searched for again with spin–orbit coupling, so its gap with that may be too wide. The ground state's two gaps alone don't show whether spin–orbit coupling has inverted the bands.", "With spin–orbit coupling a gap in r²SCAN+rVV10 is usually too narrow, unless the bands are inverted, so it needn't be nearer the real one than the gap without."], "caution": "Some of these results are doubtful; see the notes after them.", "values": {"magnetic_order": "antiferromagnetic", "kind_of_order_is_decided_in_this_method": true, "net_moment_μB_per_formula_unit": 0.0, "site_moments_μB": {"U": [2.56, -2.56]}, "with_spin_orbit": {"sizes_of_spin_moments_μB": {"U": 2.41}}, "without_it_on_the_same_k_points": {"sizes_of_spin_moments_μB": {"U": 2.56}}, "list_of_orders": [{"order": "the ground state's order (spins opposed in none of the U–U pairs at 4.09 Å, half at 4.13 Å and half at 8.39 Å)", "energy_meV_per_magnetic_atom": -24}, {"order": "spins opposed in all of the U–U pairs at 4.09 Å, half at 4.13 Å and half at 8.39 Å", "energy_meV_per_magnetic_atom": -12.0}, {"order": "parallel spins", "energy_meV_per_magnetic_atom": 0}, {"order": "spins opposed in none of the U–U pairs at 4.09 Å, none at 4.13 Å and all at 8.39 Å", "energy_meV_per_magnetic_atom": 0.5}]}, "structure": {"cell": {"a": 7.173, "b": 12.272, "c": 8.429, "beta": 107.01}, "sites": [["Rb", "4g", 0, 0.1723, 0], ["U", "4h", 0, 0.3334, 0.5], ["Hf", "2c", 0, 0, 0.5], ["Se", "4i", 0.2419, 0, 0.306], ["Se", "8j", 0.2242, 0.1548, 0.6955]], "relaxed_in": "r²SCAN+rVV10", "starting_structure": "a calculated one from the Alexandria database"}, "ground_state": {"method": "r²SCAN+rVV10", "program": "dft", "energy_above_hull_meV_per_atom": 17}, "notes_on_the_results": {"notes": ["By their coarse meshes of k-points, the list's energies can be several meV off.", "Spins are parallel out to 4.09 Å, and opposed in half of the U–U pairs at 4.13 Å. The spins form (110) layers 2.0 to 4.0 Å apart, two up and two down.", "This is the lowest state found from 11 collinear starts. The list's distances and energies, per U, are from rougher runs with fewer k-points, on the structure relaxed from parallel spins. With the full k-points, and relaxed only where that promised a gain, this state lies 23 meV per U below parallel spins. Relaxing this order promised next to no gain, so its structure is the one to which the parallel start relaxed. The list leaves out further states, from +11.5 up. In the list, the states at 0 and +0.5 are metals."]}}